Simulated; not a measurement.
{"formula": "C10H8CuN2O6V2", "space_group": "P-1", "property": "magnetic ordering temperature, exchange couplings and magnons", "method": {"name": "r²SCAN+rVV10 fit to collinear orders' energies, with a classical Monte Carlo", "program": "The DFT code and UppASD 6.0.2", "known_error": "Our tests had too few crystals with such spins to give its error."}, "notes": ["These values belong to the calculated collinear order, which may well not be the real one, and another order would have others.", "The couplings are from the energies of collinear orders, with the relaxed crystal held. 16 runs were made, in cells of up to 116 atoms. The k-meshes have 12 to 18 points.", "This fit gave KCuF₃ five times its measured temperature, so with spins on Cu its temperatures may be far too high.", "The model leaves out anisotropy, which can hold a collinear order against a small gain.", "The Curie–Weiss temperature is much rougher than an ordering temperature, and can have the wrong sign where couplings compete.", "A coupling's neighbours are the number of such pairs that an atom of its first site has, on average.", "With the same couplings, quantum spins S would have mean-field and Curie–Weiss temperatures (S + 1)/S times as large as these classical ones.", "The remaining notes are on the crystal's structure and ground state.", "r²SCAN binds monovalent Cu in oxides too weakly against divalent Cu and the metal, by about 0.1 eV for each Cu atom in our test against measurement. So it makes Cu₂O unstable against CuO and Cu, though the real one is stable.", "Without a U, the gap in r²SCAN+rVV10 of a compound with moments on an open d shell can be several times too narrow.", "r²SCAN+rVV10 can choose the wrong magnetic order, or give one to a crystal that really has none."], "caution": "Some of these results are doubtful; see the notes after them.", "structure": {"cell": {"a": 7.877, "b": 8.06, "c": 10.194, "alpha": 72.03, "beta": 85.17, "gamma": 76.37}, "sites": [["N", "2i", 0.0969, 0.2638, 0.0739], ["N", "2i", 0.12, 0.9119, 0.77], ["H", "2i", 0.0917, 0.4168, 0.6765], ["H", "2i", 0.1279, 0.7468, 0.1887], ["H", "2i", 0.1834, 0.0488, 0.5723], ["H", "2i", 0.317, 0.4794, 0.8059], ["H", "2i", 0.3109, 0.3746, 0.0616], ["H", "2i", 0.3398, 0.8202, 0.061], ["H", "2i", 0.4596, 0.0976, 0.6426], ["H", "2i", 0.459, 0.0218, 0.1111], ["Cu", "2i", 0.0795, 0.1624, 0.2794], ["V", "2i", 0.2344, 0.7316, 0.4709], ["V", "2i", 0.372, 0.3861, 0.3484], ["C", "2i", 0.0276, 0.766, 0.994], ["C", "2i", 0.0307, 0.7153, 0.137], ["C", "2i", 0.0931, 0.3746, 0.7883], ["C", "2i", 0.1566, 0.8542, 0.9054], ["C", "2i", 0.2173, 0.4099, 0.8588], ["C", "2i", 0.2163, 0.3505, 0.0021], ["C", "2i", 0.2237, 0.0006, 0.6789], ["C", "2i", 0.3082, 0.8762, 0.9526], ["C", "2i", 0.3753, 0.0294, 0.7189], ["C", "2i", 0.4192, 0.963, 0.8572], ["O", "2i", 0.0573, 0.7854, 0.5622], ["O", "2i", 0.2295, 0.89, 0.3227], ["O", "2i", 0.2358, 0.5239, 0.4421], ["O", "2i", 0.2701, 0.2328, 0.3334], ["O", "2i", 0.4117, 0.51, 0.1965], ["O", "2i", 0.4269, 0.7117, 0.5595]], "relaxed_in": "r²SCAN+rVV10", "starting_structure": "a measured one from the Crystallography Open Database"}, "values": {"curie_temperature_K": null, "mean_field_temperature_K": null, "curie_weiss_temperature_K": -0.27, "model_keeps_the_order": false, "magnon_bandwidth_meV": null, "mean_spins_with_what_they_induce_μB": {"Cu": 1.0}, "chief_couplings": [{"pair": "Cu–Cu", "distance_Å": 4.69, "neighbours": 1, "J_meV": -0.04}, {"pair": "Cu–Cu", "distance_Å": 6.52, "neighbours": 1, "J_meV": -0.05}, {"pair": "Cu–Cu", "distance_Å": 7.27, "neighbours": 1, "J_meV": -0.01}, {"pair": "Cu–Cu", "distance_Å": 7.88, "neighbours": 2, "J_meV": 0.0}, {"pair": "Cu–Cu", "distance_Å": 7.9, "neighbours": 1, "J_meV": 0.01}, {"pair": "Cu–Cu", "distance_Å": 8.06, "neighbours": 2, "J_meV": 0.0}]}, "ground_state": {"method": "r²SCAN+rVV10", "program": "dft", "energy_above_hull_meV_per_atom": 198, "magnetic_order": "ferromagnetic", "kind_of_order_is_decided_in_this_method": false}, "notes_on_the_results": {"notes": ["They are fitted to E = −Σ J e·e over pairs of unit vectors, so a positive J favours parallel spins. There are 7 couplings, out to 8.1 Å, which take in those of longer bonds. Of the couplings, 1 is too small to tell from none, and taken as none. The fit misses the energies by 0.00 meV per spin, where those energies span 0.10 meV per spin. One of the orders lies 0.08 meV per spin below the calculated order.", "All of one atom's couplings add up to: Cu −0.07 meV.", "Cooled in UppASD, the model ends in another collinear order, 0.08 meV per spin below this order. In that state the Cu–Cu pairs at 4.69 Å that are parallel in this order have a mean cosine of −1.00, and the Cu–Cu pairs at 6.52 Å that are parallel in this order have a mean cosine of −1.00.", "In a classical Monte Carlo (UppASD) the cooled state orders at 0.18 K, against 0.38 K in mean field. Since that state isn't the collinear order that was calculated, neither of its temperatures is given as a value.", "The remaining notes are on the crystal's structure and ground state.", "Its volume ends 8% smaller than in the measured structure from which it began. The calculation leaves out thermal and zero-point expansion.", "The magnetic order is undecided, since the lowest states are too close to rank with confidence.", "The gap depends on the order: in r²SCAN+rVV10 and on the same k-points, another state, with opposed spins and no net moment, has a gap that is 0.16 eV wider."]}, "run_times": {"this_property": ["r²SCAN+rVV10 single point, 16 runs (spin-polarised): from 21 s (58 atoms, 18 k-points) to 46 s (116 atoms, 12 k-points) on 16 vCPUs (AMD EPYC), summing to 10 min.", "UppASD, classical Heisenberg Monte Carlo temperature scan with the model's ground state (2 spins and 8 couplings per cell, supercells of some thousands of spins): 32 s on 16 vCPUs (AMD EPYC).", "Together these used 2.8 vCPU-hours."]}}